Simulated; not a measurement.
{"formula": "Ti4MoAu3", "space_group": "P4/mmm", "property": "relaxed structure and formation energy", "method": {"name": "r²SCAN", "program": "our DFT code", "known_error": "On alloys and other crystals with few anions or none in our tests, it missed measured formation enthalpies by 0.05 eV per atom and volumes by 1.5% on average. Its competing phases and elements may have used any of our builds. Put on one zero, their energies agreed within 0.13 meV per atom in nine of ten, but about one magnetic run in fifty ended in another state."}, "notes": ["A learned potential took the relaxation's first steps, and DFT finished it. No distortion of lower symmetry was looked for, except any that an order of spins or orbitals brings, so the crystal may be unstable against one.", "The values with spin–orbit coupling rest on a further run, with no atom moved and the spins started along c. All the others leave it out. In our tests on six compounds, our DFT code and VASP differed by 0.01 eV per atom on average in the coupling's effect on the formation energy.", "The hull is built from a list of measured and predicted phases of these elements, in the same method. Most of those were relaxed by a learned potential and then loosely by DFT, which in a few left the potential's cell as it was.", "In our tests the cohesive energies of 22 transition metals missed by 0.4 eV per atom on average, and a compound carries its elements' errors in proportion.", "The states at the Fermi level are averaged over about 0.1 eV.", "A label such as Ti1 counts that element's sites, in the structure's order.", "The formation energy is relative to ω-Ti (lower in r²SCAN than its usual form), bcc Mo and fcc Au.", "Our list of phases has no other structure of this formula, so none was compared.", "r²SCAN can give a metal moments that are too large, or that the real one lacks, and can choose the wrong order."], "values": {"formation_energy_eV_per_atom": -0.371, "energy_above_hull_meV_per_atom": 53, "cohesive_energy_eV_per_atom": 4.7, "band_gap_eV": 0.0, "states_at_fermi_level_per_eV_per_atom": 0.87, "unenhanced_sommerfeld_coefficient_mJ_per_K2_per_mol_of_atoms": 2.05, "density_g_per_cm3": 10.85, "volume_Å3_per_atom": 16.8, "magnetic_order": "ferromagnetic", "kind_of_order_is_decided_in_this_method": true, "net_moment_μB_per_formula_unit": 2.76, "formation_energy_with_spin_orbit_eV_per_atom": -0.398, "band_gap_with_spin_orbit_eV": 0.0, "states_at_fermi_level_with_spin_orbit_per_eV_per_atom": 0.84, "dimensions_of_bonding": 3, "is_polar": false, "nearest_neighbours_Å": {"Ti–Mo": 2.69, "Ti–Au": 2.81}, "neighbours": {"Ti1": "4 Mo at 2.69 Å, 4 Au at 2.81 Å and 6 Ti (1 at 2.96, 4 at 3.17 and 1 at 3.46 Å)", "Ti2": "8 Au (4 at 2.84 and 4 at 2.86 Å) and 6 Ti (4 at 3.17 and 2 at 3.46 Å)", "Mo": "8 Ti at 2.69 Å, 2 Au at 3.16 Å and 4 Mo at 3.17 Å", "Au1": "8 Ti at 2.84 Å and 4 Au at 3.17 Å", "Au2": "8 Ti (4 at 2.81 and 4 at 2.86 Å), 1 Mo at 3.16 Å and 4 Au at 3.17 Å"}, "lowest_mixture_of_other_formulas": [{"formula": "TiAu", "space_group": "Pmma", "share_of_atoms": 0.5, "formation_energy_eV_per_atom": -0.478, "structure_is_from": "the Materials Project"}, {"formula": "Ti2MoAu", "space_group": "P4/mmm", "share_of_atoms": 0.5, "formation_energy_eV_per_atom": -0.371, "structure_is_from": "OQMD"}], "energy_above_that_mixture_meV_per_atom": 53}, "structure": {"cell": {"a": 3.175, "c": 13.338}, "sites": [["Ti", "2g", 0, 0, 0.1108], ["Ti", "2g", 0, 0, 0.3702], ["Mo", "1c", 0.5, 0.5, 0], ["Au", "1d", 0.5, 0.5, 0.5], ["Au", "2h", 0.5, 0.5, 0.237]], "relaxed_in": "r²SCAN", "before_relaxation": {"source": "a calculated one from the Alexandria database", "space_group": "P4/mmm", "cell": {"a": 3.198, "c": 13.32}, "sites": [["Ti", "2g", 0, 0, 0.1104], ["Ti", "2g", 0, 0, 0.3696], ["Mo", "1c", 0.5, 0.5, 0], ["Au", "1d", 0.5, 0.5, 0.5], ["Au", "2h", 0.5, 0.5, 0.2397]]}}, "run_times": {"relaxation_and_ground_state": ["The learned potential PET-MAD, first guess at the structure, which DFT may not use (8 atoms): 14 s on 4 vCPUs (AMD EPYC).", "Our DFT code, r²SCAN single point, 9 runs: from 9 s (8 atoms, 256 k-points, light settings) to 46 s (16 atoms, 128 k-points, spin-polarised, light settings) on 4 vCPUs, summing to 3.9 min.", "Our DFT code, r²SCAN single point, 6 runs (spin-polarised): from 12 s (16 atoms, 128 k-points, light settings) to 40 s (32 atoms, 64 k-points, light settings) on 16 vCPUs (AMD EPYC), summing to 2.1 min.", "Our DFT code, r²SCAN relaxation (8 atoms, 288 k-points, spin-polarised, 8 steps): 14 s on 16 vCPUs (AMD EPYC).", "Our DFT code, r²SCAN single point, 2 runs (16 atoms, 128 k-points, spin-polarised, light settings): 26 to 39 s each on 4 vCPUs (AMD EPYC).", "Our DFT code, r²SCAN single point with band energies (8 atoms, 676 k-points, bands at 175 k-points, spin-polarised): 15 s on 16 vCPUs (AMD EPYC).", "Our DFT code, r²SCAN single point with density of states (8 atoms, 243 k-points, 1,944-point k-mesh for the density of states, spin-polarised): 9 s on 16 vCPUs (AMD EPYC).", "Our DFT code, r²SCAN+SOC single point with density of states (8 atoms, 243 k-points, 1,944-point k-mesh for the density of states): 34 s on 16 vCPUs (AMD EPYC).", "Together these used 74 vCPU-minutes."]}}